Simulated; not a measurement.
{"formula": "LiBa5GaN3F5", "space_group": "Pnma", "property": "band gap", "method": {"name": "HSE06, without phonons or spin–orbit coupling, but for the values that name the coupling", "program": "dft", "known_error": "In our tests on 150 semiconductors to which it gave 1 to 4 eV, HSE06 missed the measured gap by 0.3 eV on average, and was up to about 1 eV too narrow in ionic ones."}, "structure": {"cell": {"a": 15.386, "b": 5.701, "c": 12.192}, "sites": [["Li", "4c", 0.0486, 0.25, 0.0955], ["Ba", "4c", 0.0106, 0.25, 0.3779], ["Ba", "4c", 0.0637, 0.25, 0.8176], ["Ba", "4c", 0.245, 0.25, 0.2217], ["Ba", "4c", 0.3354, 0.25, 0.8672], ["Ba", "4c", 0.3443, 0.25, 0.5301], ["Ga", "4c", 0.1414, 0.25, 0.5758], ["N", "4c", 0.0205, 0.25, 0.6013], ["N", "4c", 0.1853, 0.25, 0.4282], ["N", "4c", 0.2185, 0.25, 0.6978], ["F", "4a", 0, 0, 0], ["F", "4c", 0.1735, 0.25, 0.0095], ["F", "4c", 0.4065, 0.25, 0.3141], ["F", "8d", 0.089, 0.0127, 0.1993]], "relaxed_in": "r²SCAN", "starting_structure": "a calculated one from the Materials Project"}, "values": {"band_gap_eV": 2.29, "gap_type": "direct", "valence_top_at": "Γ", "conduction_bottom_at": "Γ", "least_direct_gap_eV": 2.29, "band_gap_with_spin_orbit_eV": 2.29}, "ground_state": {"method": "r²SCAN", "program": "dft", "energy_above_hull_meV_per_atom": 0, "band_gap_eV": 1.74, "magnetic_order": "none"}, "notes_on_the_results": {"notes": ["Spin–orbit coupling doesn't change the gap in r²SCAN on this structure, and so is taken not to change HSE06's."]}, "run_times": {"this_property": ["HSE06 single point with band energies (60 atoms, 6 k-points, bands at 8 k-points): 73 s on 32 vCPUs (Intel Xeon).", "r²SCAN+SOC single point with band energies (60 atoms, 8 k-points, with a search for the band edges over many further k-points): 48 s on 16 vCPUs (AMD EPYC).", "Together these used 52 vCPU-minutes.", "Of these, the runs added for a study of the band edges with spin–orbit coupling (methods run: r²SCAN+SOC) used 13 vCPU-minutes.", "A calculation may also rest on runs that weren't added for it."]}}